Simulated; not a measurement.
{"formula": "C20H18N2O2S2", "space_group": "P-1", "property": "refractive index and optical absorption", "method": {"name": "r²SCAN+rVV10 by independent particles, moved to HSE06's gap, without excitons, local fields, phonons or spin–orbit coupling", "program": "dft", "known_error": "In our tests on three crystals of molecules or rare-gas atoms the refractive index was 6 to 9% too high, partly because their relaxed cells are denser than the measured ones."}, "notes": ["Local fields, which are strong in a molecule or a molecular ion, would lower the index most along its bonds, and can halve the birefringence, though they hardly changed a carbonate's.", "The onsets rest on HSE06's gap, which is too narrow in such crystals, and leave out excitons, which lower a real edge and so take back much of that error, or reverse it. In our two tests, that gap lay 0.3 and 0.4 eV above the measured edge of absorption.", "Coordinates of k are in the reciprocal axes of the conventional cell."], "caution": "The crystal's structure or ground state is in some doubt; see the notes after the results.", "structure": {"cell": {"a": 3.771, "b": 9.304, "c": 11.843, "alpha": 94.24, "beta": 97.56, "gamma": 96.13}, "sites": [["C", "2i", 0.0056, 0.4069, 0.3556], ["C", "2i", 0.0324, 0.2858, 0.282], ["C", "2i", 0.03, 0.9149, 0.594], ["C", "2i", 0.1118, 0.5452, 0.327], ["C", "2i", 0.1642, 0.3033, 0.1774], ["C", "2i", 0.195, 0.1436, 0.5029], ["C", "2i", 0.2427, 0.0638, 0.6002], ["C", "2i", 0.2419, 0.5632, 0.224], ["C", "2i", 0.2633, 0.4436, 0.149], ["C", "2i", 0.3552, 0.2146, 0.9674], ["H", "2i", 0.0853, 0.6403, 0.3825], ["H", "2i", 0.1115, 0.609, 0.5668], ["H", "2i", 0.1548, 0.2734, 0.9216], ["H", "2i", 0.2567, 0.9206, 0.7549], ["H", "2i", 0.3496, 0.2493, 0.5072], ["H", "2i", 0.332, 0.6717, 0.2045], ["H", "2i", 0.3675, 0.4594, 0.0694], ["H", "2i", 0.3966, 0.1205, 0.9123], ["H", "2i", 0.3895, 0.7163, 0.0094], ["O", "2i", 0.4503, 0.1062, 0.6892], ["N", "2i", 0.0873, 0.8548, 0.693], ["S", "2i", 0.2048, 0.1445, 0.0924]], "relaxed_in": "r²SCAN+rVV10", "starting_structure": "a measured one from the Crystallography Open Database"}, "values": {"refractive_index_at_long_wavelengths": 2.03, "electronic_permittivity": 4.16, "refractive_index_at_589_nm": 2.36, "refractive_index_at_589_nm_by_polarisation": {"at 45° from a": 2.1, "at 46° from a": 2.15, "at 36° from c": 2.8}, "birefringence_at_long_wavelengths": 0.539, "birefringence_at_589_nm": 0.698, "abbe_number": null, "onset_of_direct_absorption_at_1_per_μm_eV": 1.97, "onset_above_band_gap_eV": 0.03, "onset_of_direct_absorption_at_10_per_μm_eV": 2.1, "direct_absorption_at_589_nm_per_μm": 10, "efficiency_of_an_ideal_solar_cell_0.5_μm_thick_by_direct_absorption_percent": 23.1}, "ground_state": {"method": "r²SCAN+rVV10", "program": "dft", "energy_above_hull_meV_per_atom": 196, "magnetic_order": "none"}, "notes_on_the_results": {"notes": ["Every transition is moved up by 0.57 eV, which makes the least direct gap 1.97 eV, as in HSE06. The band gap in HSE06 is 1.94 eV, and without phonons nothing is absorbed between the two.", "The transition across r²SCAN+rVV10's least direct gap, at a point near k = (−0.04, 0.19, 0.02), is weak: its Kane energy 2|p|²/m is 0.55 eV, as a mean over polarisations. The first transition at that point whose mean Kane energy is 1 eV or more lies 2.39 eV higher.", "Some polarisation reaches 1 per μm at 1.97 eV, and each has done so by 3.40 eV. But they don't all reach it at once until 4.07 eV.", "Up to 9 eV, the mean ε₂, smoothed by 0.1 eV, has 5 peaks, of which the lowest in energy and the most prominent are 2.5 at 2.1 eV, 2.5 at 3.0 eV, 3.8 at 4.4 eV and 2.1 at 8.5 eV.", "Light of 589 nm lies above the direct gap, so the index there is the real part of a complex one, which we haven't tested and which can change fast with the wavelength. The mean index doesn't rise from 656 nm to 486, where it is 2.40 and 1.99, so it has no Abbe number.", "The mean indices, the absorption, its onsets and the efficiency are from n and k averaged over the three principal polarisations, whose permittivities are the eigenvalues of the complex tensor. The electronic permittivity is the mean of those eigenvalues in the static limit, and so needn't be the mean index squared. At 589 nm the three polarisations have indices of 2.13, 2.14 and 2.80, and coefficients 4πk/λ of 0.53, 4.2 and 26 per μm. The principal polarisations aren't all linear here, so their indices differ from those of linear ones, which give the birefringence. The onsets that are given for single polarisations are for linear ones, which needn't be these. Where the polarisations differ much, a real film or powder can be far from their mean, depending on its grains' size and orientation.", "Sunlight (AM1.5G) offers 16.0 mA/cm² above the band gap of 1.94 eV, of which a film 500 nm thick on a mirror, with no reflection at its front, absorbs 15.3. With only the radiative loss of a perfect absorber with that gap, a film's efficiency would be 23.1%.", "The remaining notes are on the crystal's structure and ground state.", "In our tests on crystals of molecules, so narrow a gap in r²SCAN+rVV10 was typically 25 to 40% narrower than HSE06's, which may itself be too narrow."]}, "run_times": {"this_property": ["HSE06 single point with band energies (44 atoms, 48 k-points, bands at 5 k-points): 25 s on 32 vCPUs (AMD EPYC).", "r²SCAN+rVV10 single point with independent-particle optics (44 atoms, 48 k-points, 168 bands, k·p interpolation between the k-points): 30 s on 16 vCPUs (AMD EPYC).", "r²SCAN+rVV10 single point with independent-particle optics (44 atoms, 48 k-points, 1 k-point for the optics, 53 empty bands): 25 s on 16 vCPUs (AMD EPYC).", "Together these used 28 vCPU-minutes."]}}